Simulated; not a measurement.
{"formula": "LiBaB9O15", "space_group": "R-3c", "property": "relaxed structure and ground state", "method": {"name": "revPBE", "program": "dft", "in_general": "The crystal is relaxed with density functional theory in a plane-wave PAW code, using revPBE, a GGA functional, with spin. DFT starts from a learned potential's guess (PET-MAD or PET-OMat) where that lies near the starting structure, and from the starting structure too where the guess goes far. A few collinear magnetic orders are tried wherever a moment survives, and the relaxation keeps the starting symmetry unless such an order lowers it. All this is at 0 K, for perfectly ordered crystals, without zero-point energy, spin–orbit coupling, a Hubbard U or long-range dispersion forces."}, "structure": {"cell": {"a": 11.293, "c": 17.364}, "sites": [["Li", "6a", 0, 0, 0.25], ["Ba", "6b", 0, 0, 0], ["B", "18e", 0.4308, 0, 0.25], ["B", "36f", 0.0682, 0.2728, 0.1907], ["O", "18e", 0.1751, 0, 0.25], ["O", "36f", 0.0172, 0.2658, 0.9694], ["O", "36f", 0.1002, 0.5496, 0.7963]], "relaxed_in": "revPBE", "starting_structure": "a measured one from the Crystallography Open Database", "before_relaxation": {"space_group": "R-3c", "cell": {"a": 10.964, "c": 17.033}, "sites": [["Li", "6a", 0, 0, 0.25], ["Ba", "6b", 0, 0, 0], ["B", "18e", 0.4306, 0, 0.25], ["B", "36f", 0.0646, 0.268, 0.1887], ["O", "18e", 0.1716, 0, 0.25], ["O", "36f", 0.016, 0.2688, 0.9725], ["O", "36f", 0.1067, 0.5514, 0.7933]]}}, "values": {"volume_Å3_per_atom": 12.29, "density_g_per_cm3": 2.5, "formation_energy_eV_per_atom": -2.42, "band_gap_eV": 5.84, "least_direct_gap_eV": 5.84, "magnetic_order": "none"}, "measured": ["The calculation began from the structure of COD 4336051 (Wu et al., Inorganic Chemistry, 2013, doi:10.1021/ic4015465)."], "notes_on_the_results": {"notes": ["Relaxed LiBaB₉O₁₅: space group R-3c, 52 atoms in the primitive cell, 12.29 Å³ per atom, 2.50 g/cm³", "Neighbours: Li has 3 O at 1.98 Å [LiO₃ trigonal plane]. Ba has 12 O (6 at 2.96 and 6 at 3.20 Å). B1 has 4 O (2 at 1.48 and 2 at 1.49 Å). B2 has 3 O (1 at 1.36, 1 at 1.37 and 1 at 1.42 Å). O1 has 2 B at 1.42 Å (119° apart) and 1 Li at 1.98 Å. O2 and O3 have 2 B at 1.36 to 1.49 Å (122° apart) and 1 Ba at 2.96 to 3.20 Å.", "Formation energy: −2.420 eV per atom, from bcc Li (space group Im-3m), bcc Ba (space group Im-3m), α-rhombohedral B (space group R-3m) and O₂ molecules.", "Magnetism: no moments survive from a start with parallel spins.", "Band gap (revPBE): 5.84 eV, direct, at Γ."]}, "run_times": {"this_calculation": ["The learned potential PET-MAD, first guess at the structure, which DFT may not use (52 atoms): 15 s on 4 vCPUs (AMD EPYC).", "revPBE single point, 2 runs (52 atoms): 7 s (3×3×3 k-mesh, spin-polarised) and 14 s (80 k-points) on 16 vCPUs.", "revPBE relaxation (52 atoms, 3×3×3 k-mesh, 7 steps): 8 s on 16 vCPUs (AMD EPYC).", "revPBE single point with band energies (52 atoms, 3×3×3 k-mesh, bands at 27 k-points): 11 s on 16 vCPUs (AMD EPYC).", "revPBE single point with band energies (52 atoms, 3×3×3 k-mesh, bands at 3 k-points): 12 s on 4 vCPUs (AMD EPYC).", "Together these used 12 vCPU-minutes."]}}